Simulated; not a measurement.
{"formula": "NaMg2V3O10", "space_group": "P-1", "property": "orbital make-up of the electronic states", "method": {"name": "r²SCAN, with Löwdin's projections of the states", "program": "our DFT code", "known_error": "In our tests on 61 crystals, our DFT code and VASP agreed within 0.05 eV on a centre and 1 point on a share nine times in ten, but another choice of orbitals often changes a share by 10 to 60% of itself, and typically moves a centre by 0.1 eV, or by 0.3 for an early metal's d and 0.7 for a metal's p."}, "notes": ["Our DFT code projects the states on free atoms' orbitals, made orthogonal by Löwdin's method, and our own script averages over energy, so counts and shares are approximate.", "A shell's centre is the mean energy of the middle 80% of its filled states, over all its element's atoms, and its marks are the means around their 10% and 90% points. Its count includes its share of the bonds, so a formally empty shell has one too.", "What a shell has below the lowest energy that is counted, as in the 2s bands of N, O and F, is left out, so its count can be short.", "Energies are from the valence-band top, and states are counted down to −12 eV. A shell may have gaps between its marks, so its centre is a mean and needn't be a level. Weight in a distant band can pull a mark far out, and the centre too.", "The shares of the highest filled and the lowest empty state are means over any states that are degenerate with them. Those within 0.3 eV can differ, since a flatter band nearby can outweigh that state.", "The rest of the states lies in shells that aren't named, such as most elements' outer s, or in no orbital, as between the atoms. Most metals' empty p shells aren't projected on, so their neighbours' counts and shares take in part of that weight.", "The remaining notes are on the crystal's structure and ground state.", "In a chromate or an alkali metal's vanadate, the gap in r²SCAN can be too wide, as four were by 15 to 23% in our tests."], "values": {"filled_shells": {"V 3d": {"electrons_per_atom": 2.9, "centre_eV": -3.19, "lower_mark_eV": -4.3, "upper_mark_eV": -1.7}, "O 2p": {"electrons_per_atom": 4.9, "centre_eV": -2.16, "lower_mark_eV": -4.0, "upper_mark_eV": -0.5}}, "shares_within_0.3_eV_of_the_valence_band_top_percent": {"O 2p": 97, "V 3d": 1, "the rest": 1}, "shares_within_0.3_eV_of_the_conduction_band_bottom_percent": {"V 3d": 74, "O 2p": 23, "the rest": 4}, "shares_of_the_highest_filled_state_percent": {"O 2p": 97, "V 3d": 1, "the rest": 1}, "shares_of_the_lowest_empty_state_percent": {"V 3d": 75, "O 2p": 21, "the rest": 4}}, "structure": {"cell": {"a": 6.735, "b": 6.76, "c": 9.597, "alpha": 104.83, "beta": 100.33, "gamma": 101.78}, "sites": [["Na", "2i", 0.1447, 0.0206, 0.3678], ["Mg", "2i", 0.2559, 0.4302, 0.7049], ["Mg", "2i", 0.2915, 0.8159, 0.9819], ["V", "2i", 0.2685, 0.3375, 0.0455], ["V", "2i", 0.2729, 0.5727, 0.3861], ["V", "2i", 0.3866, 0.9508, 0.6906], ["O", "2i", 0.0224, 0.2406, 0.0411], ["O", "2i", 0.0582, 0.6345, 0.322], ["O", "2i", 0.2231, 0.3963, 0.4764], ["O", "2i", 0.2267, 0.105, 0.6531], ["O", "2i", 0.2734, 0.7568, 0.7558], ["O", "2i", 0.2871, 0.4964, 0.9333], ["O", "2i", 0.371, 0.1318, 0.9871], ["O", "2i", 0.372, 0.9117, 0.2094], ["O", "2i", 0.4038, 0.481, 0.2429], ["O", "2i", 0.4339, 0.8068, 0.5189]], "relaxed_in": "r²SCAN", "starting_structure": "a measured one from the Crystallography Open Database"}, "ground_state": {"method": "r²SCAN", "program": "our DFT code", "energy_above_hull_meV_per_atom": 0, "magnetic_order": "none"}, "run_times": {"this_property": ["Our DFT code, r²SCAN single point with density of states (32 atoms, 48 k-points, 567-point k-mesh for the density of states): 96 s on 16 vCPUs (AMD EPYC)."]}}